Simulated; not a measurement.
{"formula": "Rb2NaAsCl6", "space_group": "I4/m", "property": "band gap", "method": {"name": "HSE06, without phonons or spin–orbit coupling, but for the values that name the coupling", "program": "dft"}, "notes": ["Coordinates of k are in the reciprocal axes of the conventional cell."], "values": {"band_gap_eV": 4.06, "gap_type": "indirect", "valence_top_at": "zone-boundary point k = (0, 0, 1)", "conduction_bottom_at": "zone-boundary point k = (0.5, 0, 0.5)", "least_direct_gap_eV": 4.25, "least_direct_gap_at": "zone-boundary point k = (0.5, 0, 0.5)", "band_gap_with_spin_orbit_eV": 4.04}, "structure": {"cell": {"a": 7.196, "c": 10.49}, "sites": [["Rb", "4d", 0, 0.5, 0.25], ["Na", "2a", 0, 0, 0], ["As", "2b", 0, 0, 0.5], ["Cl", "4e", 0, 0, 0.2616], ["Cl", "8h", 0.2142, 0.3059, 0]], "relaxed_in": "r²SCAN+rVV10", "starting_structure": "a calculated one from the Open Quantum Materials Database"}, "ground_state": {"method": "r²SCAN+rVV10", "program": "dft", "energy_above_hull_meV_per_atom": 21, "band_gap_eV": 3.45, "magnetic_order": "none"}, "notes_on_the_results": {"notes": ["The gap with spin–orbit coupling is HSE06's, less the 0.02 eV that the coupling takes from the gap in r²SCAN on this structure."], "on_the_method": {"known_error": "In our tests on ten ionic halides to which it gave 4 to 6 eV, HSE06 was 1.1 to 2.6 eV narrower than the measured band gap."}}, "run_times": {"this_property": ["HSE06 single point with band energies (10 atoms, 3×3×3 k-mesh, bands at 4 k-points): 16 s on 16 vCPUs (AMD EPYC).", "r²SCAN single point, 2 runs (10 atoms): 9 s (4×4×4 k-mesh) and 14 s (144 k-points) on 4 vCPUs (Intel Xeon).", "r²SCAN single point with band energies, 2 runs (10 atoms, 4×4×4 k-mesh): 12 s (bands at 29 k-points) and 22 s (bands at 54 k-points) on 4 vCPUs (Intel Xeon).", "r²SCAN+SOC single point with band energies (10 atoms, 4×4×4 k-mesh, with a search for the band edges over many further k-points): 13 s on 16 vCPUs (Intel Xeon).", "Together these used 12 vCPU-minutes.", "Of these, the runs added for a study of the band edges with spin–orbit coupling (methods run: r²SCAN, r²SCAN+SOC) used 7.3 vCPU-minutes.", "A calculation may also rest on runs that weren't added for it."]}}